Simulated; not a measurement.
{"formula": "ScZrCo", "space_group": "Cm", "property": "Bader charges", "method": {"name": "r²SCAN, with Bader's analysis of the density", "program": "our DFT code", "known_error": "In our tests on over 100 crystals, our DFT code's and VASP's mean charges of an element differed by 0.01 e in the median, and by about 0.3 e at most, in perchlorates, where our DFT code's match a calculation with all the electrons."}, "notes": ["Sites are numbered by element in the order of the structure's list, and are given only where an element's atoms differ by 0.05 e or more.", "A Bader charge is not an oxidation state: in a salt it's usually smaller, and in an alloy it also counts how the atoms share the space.", "Our own script averages the atoms' charges, and gives any maximum of the density on a bond between two like atoms of a non-metal or metalloid to those atoms.", "Electrons between the atoms, as in an electride, count as an atom's unless the density has a maximum there.", "The remaining notes are on the crystal's structure and ground state.", "r²SCAN puts the magnetic metals Cr, Fe and Co too low in energy beside many of their compounds, so one that has been made can seem unstable, most of all where that element is among its competing phases.", "r²SCAN can give a metal moments that are too large, or that the real one lacks, and can choose the wrong order."], "values": {"mean_charges_e": {"Sc": 1.28, "Zr": 0.61, "Co": -1.89}, "charges_of_unlike_sites_e": {"Sc1": 1.32, "Sc2": 1.23, "Zr1": 0.86, "Zr2": 0.37, "Co1": -1.84, "Co2": -1.93}, "mean_basin_volumes_Å3": {"Sc": 13.2, "Zr": 21.1, "Co": 22.6}}, "structure": {"cell": {"a": 11.318, "b": 3.283, "c": 7.362, "beta": 123.71}, "sites": [["Sc", "2a", 0, 0, 0], ["Sc", "2a", 0.4344, 0, 0.321], ["Zr", "2a", 0.1839, 0, 0.7759], ["Zr", "2a", 0.7561, 0, 0.4585], ["Co", "2a", 0.4642, 0, 0.6974], ["Co", "2a", 0.7202, 0, 0.0795]], "relaxed_in": "r²SCAN", "starting_structure": "a calculated one from the Alexandria database"}, "ground_state": {"method": "r²SCAN", "program": "our DFT code", "energy_above_hull_meV_per_atom": 78, "magnetic_order": "antiferromagnetic"}, "notes_on_the_results": {"notes": ["The remaining notes are on the crystal's structure and ground state.", "Another structure of this formula, one from our own calculations in space group Pnma, lies 22 meV per atom below the crystal."]}, "run_times": {"this_property": ["Our DFT code, r²SCAN single point with Bader charges (12 atoms, 480 k-points, spin-polarised): 2.3 min on 16 vCPUs (AMD EPYC)."]}}